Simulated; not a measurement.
{"step": "cyclo[C(CHCH)CHCHCHCH]* + O* → cyclo[C(CHC)CHCHCHCH]* + OH*", "face": "Ir(111)", "about": "Part of a network of reactions for the thermal atomic layer deposition of Ir on itself. The slab was cut from the crystal at rev-vdW-DF2's lattice (a = 3.859 Å), and is 11.1 Å thick, with its lowest 67% of atoms held. In rev-vdW-DF2's tests of this slab with Cl, CO and an adatom, a finer k-mesh than the energies' moved an energy of adsorption by up to 0.02 eV (1.0%), a wider cell (where the site was the same) by 0.05 eV (2.3%), and more held layers by 0.06 eV (2.9%), where the percentages are of those energies' mean size.", "method": "Plane-wave PAW DFT in our DFT code. rev-vdW-DF2 made the structures and vibrations, from starts that learned potentials proposed, and r²SCAN+rVV10, optB88-vdW and RPBE are single points on those structures. optB88-vdW is close kin to rev-vdW-DF2, so their agreement shows little, and RPBE has no dispersion, so it binds large fragments too weakly. A star marks what is adsorbed. Each fragment is alone in its cell on a clean face, where a film that grows is crowded and rough. Energies are electronic, with no zero-point energy unless they say so. The slab is Ir96, with its lowest 64 atoms held, in a cell of 1.03 nm² by 27.5 Å, with a dipole correction. Its k-mesh is 2×2 shifted for structures and 3×3 shifted for energies, which are extrapolated from a Gaussian smearing of 0.2 eV. Each energy had a search for lower electronic states. rev-vdW-DF2's also tested for a magnet, and the other methods have spin only where it found one. Wavenumbers are with the slab held still, so by the reduced mass the stretch of a bond to one of its atoms is too low, by up to about half where that atom is much the lighter. Reactants and products are each at their lowest found, and apart, from runs that aren't among those timed here. Atoms count as bonded within 1.22 times the sum of their covalent radii plus 0.1 Å, and hollows of different stacking aren't told apart.", "search": "The learned potential PET-MAD began 18 scans and 40 guesses with the bonds half made, and refined the lowest, which it also tried at 24 other places. Another learned potential climbed from 32 copies of the lowest tops. DFT tried 3 of the lowest paths, and a lower one may exist. Moves between sites and conformers are taken to be faster than the step. One calculator jumped between all these structures, which is the likely cause of any warning on its trajectory's energy.", "known_errors": ["Against 15 barriers of small molecules on Ru, Rh, Ir and NiAl, derived from measurements (three are those of functionals that match molecular beams, one of them RPBE), the mean absolute error was 0.41 eV (46% of the mean size) in rev-vdW-DF2, 0.50 (55%) in r²SCAN+rVV10, 0.35 (39%) in optB88-vdW and 0.16 (18%) in RPBE. On average rev-vdW-DF2 put the 7 from the gas 0.56 eV (77%) too low, the 5 splittings on the surface 0.29 eV (31%) too low and the 3 recombinations 0.28 eV (22%) too high. In rev-vdW-DF2, 29 differences between them of over 0.2 eV (0.87 on average) were 58% off, and 86% had the right sign. So rev-vdW-DF2 missed our pass mark (0.2 eV and 25%, with differences under 50% off and 85% right in sign). RPBE met it. Trends between faces are barely tested. No measured case had a halogen, a precursor or a large ligand, or was on Mo or a silicide.", "A random 162 steps were searched again on PET-MAD alone, about three times as hard and from another seed. In rev-vdW-DF2 its top was over 0.1 eV lower (about 14% of a typical barrier) in 24, and that much higher in 11. Only 10 of the lower ones were converged saddles that lead to the products, and those were at most 0.5 eV lower.", "As a test of the program alone, VASP made r²SCAN+rVV10 single points on the same structures for 1099 steps of smaller fragments without spin. Its barriers differed from our DFT code's by a mean 0.004 eV (0.6% of their mean size), and by at most 0.03."], "outcome": "The top is a saddle that was converged on DFT's forces, with a negative curvature along its mode. DFT relaxations from its two sides gave the structures before and after it. Those could stop at 0.05 eV/Å, so either may be a shelf and no true minimum.", "top_above_the_reactants_eV": {"rev-vdW-DF2": 1.39, "r²SCAN+rVV10": 1.48, "optB88-vdW": 1.44, "RPBE": 1.42, "range": "0.09 eV, 6% of their mean size (0.09 eV without RPBE)"}, "reaction_energy_eV": {"rev-vdW-DF2": 0.31, "r²SCAN+rVV10": 0.32, "optB88-vdW": 0.35, "RPBE": 0.29, "range": "0.06 eV, 19% of their mean size (0.04 eV without RPBE)", "signs": "agree"}, "rates": {"about": "By transition-state theory, at kT/h over the highest in free energy of the top and the two sides, with no tunnelling, diffusion or count of equivalent paths. Where two fragments meet, a constant is per site, and is to be multiplied by both coverages. The adsorbate's atoms vibrate harmonically on a rigid slab, with imaginary modes and those under 50 cm⁻¹ raised to that, which understates the entropy of what is loosely bound.", "°C": [200, 300, 400], "forward": {"rev-vdW-DF2_zero_point_change_to_the_top_eV": -0.16, "rev-vdW-DF2_prefactor_over_the_top_at_300_°C_per_s": "1.3e+13", "log10_rate_constant_per_s": {"rev-vdW-DF2": [0.0, 2.4, 4.0], "r²SCAN+rVV10": [-1.0, 1.5, 3.3], "optB88-vdW": [-0.5, 1.9, 3.6], "RPBE": [-0.3, 2.1, 3.8], "range": [1.0, 0.9, 0.7], "range_without_RPBE": [1.0, 0.9, 0.7]}}, "backward": {"rev-vdW-DF2_zero_point_change_to_the_top_eV": -0.15, "rev-vdW-DF2_prefactor_over_the_top_at_300_°C_per_s": "7.6e+12", "log10_rate_constant_per_s": {"rev-vdW-DF2": [3.0, 4.8, 6.0], "r²SCAN+rVV10": [2.1, 4.0, 5.4], "optB88-vdW": [2.9, 4.7, 5.9], "RPBE": [2.4, 4.2, 5.6], "range": [0.9, 0.8, 0.6], "range_without_RPBE": [0.9, 0.8, 0.6]}}}, "in_rev-vdW-DF2": {"apart": {"cyclo[C(CHCH)CHCHCHCH]*": "C to 2 Ir; C to 1 Ir (×6)", "O*": "O to 3 Ir", "cyclo[C(CHC)CHCHCHCH]*": "C to 3 Ir; C to 1 Ir (×6)", "OH*": "O to 2 Ir"}, "along_the_path": {"before": {"eV_against_the_top_on_the_structures_mesh": -1.31, "parting_C1–H2_Å": 1.1, "forming_H2–O14_Å": 2.38, "bonded": "C to 2 Ir; C to 1 Ir (×6); O to 3 Ir"}, "top": {"eV_against_the_top_on_the_structures_mesh": 0.0, "parting_C1–H2_Å": 1.39, "forming_H2–O14_Å": 1.26, "bonded": "C to 3 Ir; C to 1 Ir (×6); O to 2 Ir"}, "after": {"eV_against_the_top_on_the_structures_mesh": -0.76, "parting_C1–H2_Å": 2.3, "forming_H2–O14_Å": 0.98, "bonded": "C to 3 Ir; C to 1 Ir (×6); O to 2 Ir"}}, "at_the_top": {"bonds_to_the_slab_Å": {"C1–Ir(s)": [1.99, 2.28, 2.35], "C3–Ir(s)": [2.15], "C5–Ir(s)": [2.4], "C6–Ir(s)": [2.13], "C8–Ir(s)": [2.25], "C10–Ir(s)": [2.26], "C12–Ir(s)": [2.15], "O14–Ir(s)": [2.03, 2.16]}, "own_bonds_Å": {"C1–H2": 1.39, "C1–C3": 1.46, "C3–C5": 1.48, "C5–C6": 1.5, "C6–C8": 1.49, "C8–C10": 1.43, "C5–C12": 1.45, "C10–C12": 1.49}, "bader_charge_e": -0.99, "bader_charges_e": {"C1": -0.45, "C3": -0.08, "C5": -0.05, "C6": -0.09, "C8": -0.08, "C10": -0.08, "C12": -0.09, "O14": -0.85}, "work_function_eV": {"clean": 5.75, "with_it": 4.62}, "d_band_centre_of_the_bonded_atoms_when_clean_eV": -2.13, "largest_move_of_a_slab_atom_Å": 0.23, "wavenumbers_cm-1": "1602i 123 154 198 252 304 331 347 383 396 473 502 532 551 587 632 677 751 805 827 833 840 888 904 941 947 1015 1042 1076 1119 1169 1227 1266 1294 1319 1363 1376 3010 3032 3083 3090 3102", "structure_Å": "C1 0.00 0.00 1.54; H2 0.72 -1.10 2.00; C3 -1.11 0.76 2.10; H4 -1.81 0.26 2.78; C5 -1.19 2.24 2.09; C6 -2.50 2.96 2.10; H7 -3.32 2.54 2.69; C8 -2.18 4.41 2.25; H9 -2.88 5.12 2.69; C10 -0.76 4.58 2.26; H11 -0.24 5.42 2.72; C12 -0.13 3.23 2.15; H13 0.86 3.02 2.57; O14 1.27 -2.18 1.65; Ir(s) -0.25 -1.88 0.15; Ir(s) -1.64 0.49 0.03; Ir(s) 1.20 0.54 0.05; Ir(s) -0.16 2.88 0.03; Ir(s) -2.99 2.84 0.03; Ir(s) -1.55 5.19 0.23; Ir(s) 2.55 -1.87 0.10"}}, "run_times": ["a search for a fragment's poses with the learned potential PET-MAD (109 atoms): 813 s on 16 vCPUs (AMD EPYC).", "a search for a step's saddles with the learned potential PET-MAD (110 atoms): 1,975 s on 16 vCPUs (AMD EPYC).", "rev-vdW-DF2 search for a saddle and its ends in our DFT code, with the learned potential PET-MAD choosing the steps (110 atoms): 1,275 s on 16 vCPUs (AMD EPYC).", "rev-vdW-DF2 relaxation of a slab in our DFT code (96 atoms): 58 s on 16 vCPUs (AMD EPYC).", "rev-vdW-DF2 single point on a slab in our DFT code, with a search for lower electronic states, 3 runs (96 to 110 atoms): 30 to 525 s each on 16 vCPUs (AMD EPYC).", "r²SCAN+rVV10 single point on a slab in our DFT code, with a search for lower electronic states, 2 runs (96 to 110 atoms): 206 to 373 s each on 16 vCPUs (AMD EPYC).", "optB88-vdW single point on a slab in our DFT code, with a search for lower electronic states, 2 runs (96 to 110 atoms): 52 to 82 s each on 16 vCPUs (AMD EPYC).", "RPBE single point on a slab in our DFT code, with a search for lower electronic states, 2 runs (96 to 110 atoms): 39 to 89 s each on 16 vCPUs (AMD EPYC).", "searches for saddles and their ends with a learned potential, and not DFT (110 atoms): 15 s on one shared H100.", "rev-vdW-DF2 force constants of an adsorbate by finite differences in our DFT code, 3 runs (110 atoms): 769 to 1,060 s each on 16 vCPUs (AMD EPYC)."]}